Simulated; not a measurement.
{"formula": "RbSbF6", "space_group": "R-3", "property": "phonon spectrum", "method": {"name": "harmonic phonons by finite displacements in r²SCAN", "program": "The DFT code for the forces and phonopy 4.13 for the interpolation, with our own scripts for the force constants and sums", "known_error": "In our tests of r²SCAN on insulators without moments, the highest optical frequency at Γ, without any longitudinal shift, was typically 1.3% from the measured one (91 crystals) and the entropy at 298 K 1.2% (62), with nine in ten within about 6 and 4%, but one soft polar mode was 30% too low."}, "notes": ["The force constants are from frozen waves at 6 distinct wavevectors, on a superlattice that is at least 13 Å across.", "The LO–TO splitting is from Born charges and ε∞ found by perturbation theory with r²SCAN.", "The optical frequencies at Γ are without the shift of the longitudinal modes.", "The sums over the modes are given whether or not the crystal survives to each temperature, and leave out anharmonicity and thermal expansion.", "An instability between the calculated wavevectors could be missed, as could a weak one to a uniform strain.", "The Debye temperature is that of a Debye spectrum with the same mean frequency, and can lie far from the usual one, which rests on the sound waves.", "The dispersion's lines are in the reciprocal axes of the conventional cell, and run from Γ up to the wave that doubles the primitive cell. A point with * is interpolated, which is least sure for the lowest branches, and can make a real mode imaginary. At ζ = 0 the longitudinal modes have their shift for that direction.", "Wavevectors q are in the reciprocal axes of the conventional cell.", "The values leave out spin–orbit coupling.", "The remaining notes are on the crystal's structure and ground state.", "The gap of a halide in r²SCAN is typically 25 to 35% too narrow, by our tests."], "structure": {"cell": {"a": 7.616, "c": 7.703}, "sites": [["Rb", "3a", 0, 0, 0], ["Sb", "3b", 0, 0, 0.5], ["F", "18f", 0.0585, 0.2236, 0.6454]], "relaxed_in": "r²SCAN", "starting_structure": "a calculated one from the Materials Project"}, "values": {"has_imaginary_modes": false, "highest_frequency_cm-1": 680, "optical_frequencies_at_gamma_cm-1": [77, 77, 81, 82, 88, 88, 182, 188, 188, 257, 257, 269, 280, 282, 282, 561, 561, 629, 634, 634, 638], "highest_longitudinal_frequency_at_gamma_cm-1": 680, "frequencies_at_zone_boundary_cm-1": {"q = (0, 1/2, 1)": [33, 51, 54, 55, 68, 79, 84, 90, 94, 173, 178, 191, 260, 263, 280, 281, 293, 295, 558, 575, 628, 629, 651, 655], "q = (1/2, 0, 1/2)": [45, 50, 54, 66, 66, 68, 82, 93, 97, 174, 185, 193, 257, 269, 272, 273, 285, 307, 558, 564, 628, 632, 637, 678], "q = (0, 0, 3/2)": [47, 47, 56, 74, 74, 75, 81, 81, 101, 171, 181, 181, 263, 263, 280, 289, 289, 296, 572, 572, 628, 639, 639, 649]}, "dispersion_cm-1": {"(ζ, 0, 0)": {"ζ = 0": [0, 0, 0, 77, 81, 82, 88, 88, 98, 181, 188, 188, 257, 269, 280, 282, 282, 293, 561, 561, 629, 634, 638, 676], "ζ = 3/8*": [19, 34, 53, 66, 72, 81, 84, 90, 91, 178, 185, 188, 258, 272, 273, 284, 286, 294, 559, 564, 628, 633, 643, 669], "ζ = 3/4*": [35, 44, 49, 65, 68, 81, 83, 86, 94, 174, 182, 186, 260, 264, 279, 286, 289, 296, 561, 567, 628, 635, 649, 657], "ζ = 9/8*": [36, 38, 42, 71, 73, 81, 83, 84, 95, 175, 181, 186, 261, 261, 279, 286, 290, 296, 562, 567, 628, 638, 647, 656], "ζ = 3/2": [33, 51, 54, 55, 68, 79, 84, 90, 94, 173, 178, 191, 260, 263, 280, 281, 293, 295, 558, 575, 628, 629, 651, 655]}, "(ζ, ζ, 0)": {"ζ = 0": [0, 0, 0, 77, 81, 82, 88, 88, 98, 181, 188, 188, 257, 269, 280, 282, 282, 293, 561, 561, 629, 634, 638, 676], "ζ = 1/6*": [14, 25, 43, 69, 78, 82, 84, 86, 96, 180, 185, 189, 257, 271, 276, 282, 286, 294, 559, 563, 628, 633, 642, 672], "ζ = 1/4*": [22, 37, 59, 63, 72, 82, 84, 85, 93, 177, 183, 189, 257, 272, 275, 282, 289, 294, 558, 566, 628, 633, 645, 667], "ζ = 1/3*": [28, 46, 57, 60, 76, 77, 83, 84, 93, 175, 180, 190, 258, 269, 277, 282, 291, 294, 558, 570, 628, 631, 648, 662], "ζ = 1/2": [33, 51, 54, 55, 68, 79, 84, 90, 94, 173, 178, 191, 260, 263, 280, 281, 293, 295, 558, 575, 628, 629, 651, 655]}, "(0, 0, ζ)": {"ζ = 0": [0, 0, 0, 77, 77, 81, 88, 88, 106, 182, 188, 188, 257, 257, 269, 282, 282, 316, 561, 561, 629, 634, 634, 680], "ζ = 3/8*": [20, 20, 44, 77, 77, 83, 86, 86, 94, 181, 188, 188, 257, 257, 269, 284, 284, 312, 559, 559, 628, 638, 638, 676], "ζ = 3/4": [32, 32, 50, 77, 77, 81, 81, 81, 90, 178, 186, 186, 259, 259, 274, 287, 287, 302, 559, 559, 628, 643, 643, 665], "ζ = 9/8*": [39, 39, 41, 76, 76, 80, 80, 81, 97, 174, 182, 182, 262, 262, 281, 289, 289, 294, 567, 567, 628, 641, 641, 653], "ζ = 3/2": [47, 47, 56, 74, 74, 75, 81, 81, 101, 171, 181, 181, 263, 263, 280, 289, 289, 296, 572, 572, 628, 639, 639, 649]}}, "density_of_states": {"bin_width_cm-1": 40, "percent_of_modes": [4, 20, 14, 0, 12, 0, 13, 12, 0, 0, 0, 0, 0, 2, 6, 9, 7]}, "mean_frequency_cm-1": 272, "mean_frequency_by_element_cm-1": {"Rb": 72, "Sb": 243, "F": 310}, "debye_temperature_of_the_mean_frequency_K": 522, "widest_gap_cm-1": 241, "branch_groups": [{"branches": 9, "range_cm-1": [0, 106], "kinetic_energy_percent": {"F": 49, "Rb": 33, "Sb": 18}}, {"branches": 3, "range_cm-1": [171, 193], "kinetic_energy_percent": {"F": 100}}, {"branches": 6, "range_cm-1": [257, 316], "kinetic_energy_percent": {"F": 88, "Sb": 12}}, {"branches": 2, "range_cm-1": [557, 575], "kinetic_energy_percent": {"F": 100}}, {"branches": 4, "range_cm-1": [628, 680], "kinetic_energy_percent": {"F": 83, "Sb": 17}}], "zero_point_energy_meV_per_atom": 50.6, "vibrational_free_energy_meV_per_atom": {"50 K": 50, "100 K": 45, "200 K": 27, "298 K": 0, "600 K": -121, "1000 K": -338}, "vibrational_entropy_J_per_K_mol_atoms": {"50 K": 5.1, "100 K": 11.9, "200 K": 22.4, "298 K": 30.2, "600 K": 45.8, "1000 K": 58.1}, "isochoric_heat_capacity_J_per_K_mol_atoms": {"50 K": 7.4, "100 K": 12.4, "200 K": 17.9, "298 K": 20.7, "600 K": 23.6, "1000 K": 24.4}, "isochoric_specific_heat_at_298_K_J_per_g_K": 0.516, "mean_on_site_force_constant_N_per_m": {"Rb": 29, "Sb": 827, "F": 158}, "rms_displacement_along_one_axis_at_298_K_Å": {"Rb": 0.16, "Sb": 0.132, "F": 0.181}, "rms_displacement_along_one_axis_at_0_K_Å": {"Rb": 0.056, "Sb": 0.041, "F": 0.075}, "rms_displacement_by_axis_at_298_K_Å": {"Rb": {"c": 0.168, "perpendicular to c": 0.156}, "Sb": {"c": 0.149, "perpendicular to c": 0.123}, "F": {"c": 0.201, "perpendicular to c": 0.17}}}, "ground_state": {"method": "r²SCAN", "program": "dft", "energy_above_hull_meV_per_atom": 0, "magnetic_order": "none"}, "notes_on_the_results": {"notes": ["The zone's boundary is listed only where a wave doubles the cell. The softest mode there has 37% of its kinetic energy on Sb, 33% on F and 30% on Rb, and moves the atoms mostly along c."]}, "run_times": {"this_property": ["r²SCAN single point, 43 runs: from 8 s (8 atoms, 128 k-points) to 27 s (16 atoms, 64 k-points) on 4 vCPUs (AMD EPYC), summing to 14 min.", "r²SCAN single point, 16 runs (32 atoms, 32 k-points): 11 to 21 s each on 16 vCPUs (AMD EPYC), summing to 4.2 min.", "r²SCAN DFPT permittivity and Born charges with their ground state (8 atoms, 81 k-points, further k-points of its own for the field's response): 8 s on 16 vCPUs (AMD EPYC).", "phonopy, phonon spectrum and thermal properties from given force constants (8 atoms): 3 s on 4 vCPUs (AMD EPYC).", "phonopy, phonon density of states from given force constants (8 atoms): 2 s on 4 vCPUs (AMD EPYC).", "phonopy, phonon dispersion from given force constants (8 atoms): 2 s on 4 vCPUs (AMD EPYC).", "Together these used 2.1 vCPU-hours."]}}